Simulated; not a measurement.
{"formula": "AgIn(HPO4)2", "space_group": "P2_1/c", "property": "band gap under pressure", "method": {"name": "r²SCAN, from cells of slightly less and more volume with the shape and atoms relaxed, at 0 K", "program": "dft", "known_error": "In our tests of r²SCAN on nine mostly stiff crystals without moments, the gap's dE/d ln V was on average 1.0 eV from the measured one and its dE/dP 7 meV per GPa, though a soft crystal's error per GPa can be many times that."}, "notes": ["The remaining notes are on the crystal's structure and ground state.", "r²SCAN puts Cu's and Ag's filled d levels too high, so such a compound's gap is typically 0.8 to 1.5 eV too narrow, and can close."], "caution": "Some of these results are doubtful; see the notes after them.", "structure": {"cell": {"a": 6.645, "b": 14.553, "c": 6.669, "beta": 95.55}, "sites": [["Ag", "4e", 0.2, 0.0703, 0.4847], ["In", "4e", 0.2355, 0.6076, 0.3777], ["H", "4e", 0.0489, 0.2179, 0.8034], ["H", "4e", 0.4526, 0.2379, 0.59], ["P", "4e", 0.2444, 0.1181, 0.9946], ["P", "4e", 0.2772, 0.6539, 0.8793], ["O", "4e", 0.0907, 0.0997, 0.1466], ["O", "4e", 0.17, 0.7464, 0.8491], ["O", "4e", 0.2056, 0.5986, 0.0549], ["O", "4e", 0.1861, 0.2081, 0.8701], ["O", "4e", 0.2439, 0.5944, 0.6926], ["O", "4e", 0.2587, 0.0383, 0.8469], ["O", "4e", 0.4496, 0.1435, 0.105], ["O", "4e", 0.4895, 0.173, 0.5687]], "relaxed_in": "r²SCAN", "starting_structure": "a calculated one from the Materials Project"}, "values": {"gap_slope_with_pressure_meV_per_GPa": 8.8, "gap_slope_with_log_volume_eV": -0.61, "least_direct_gap_slope_with_log_volume_eV": -0.8, "hydrostatic_bulk_modulus_GPa": 68.7}, "ground_state": {"method": "r²SCAN", "program": "dft", "energy_above_hull_meV_per_atom": 0, "band_gap_eV": 3.05, "magnetic_order": "none"}, "notes_on_the_results": {"notes": ["With 2% less and more volume (steps of 0.02 in ln V), and the shape and atoms relaxed, the pressure changes by +1.46 and −1.29 GPa, which is a bulk modulus of 68.7 GPa. Each 1% of volume changes a by 0.31%, b by 0.54% and c by 0.18%, and the angles too.", "The r²SCAN gap changes by +15 meV when squeezed and by −9 meV when stretched, so dE/d ln V is −0.61 eV and dE/dP is 8.8 meV per GPa. The two sides differ, so that slope is rough.", "The least direct gap changes by +16 meV when squeezed and by −16 meV when stretched, so its dE/d ln V is −0.80 eV and its dE/dP is 11.7 meV per GPa.", "A slope of under 1 eV in the volume is within the method's error, so even its sign is unsure."]}, "run_times": {"this_property": ["r²SCAN relaxation in a fixed cell, 7 runs (56 atoms, 72 k-points): from 38 s (5 steps) to 2.4 min (8 steps) on 16 vCPUs, summing to 11 min.", "r²SCAN single point with band energies, 3 runs (56 atoms, 16 k-points, bands at 47 k-points): 42 to 60 s each on 16 vCPUs (Intel Xeon), summing to 2.4 min.", "Together these used 3.5 vCPU-hours."]}}